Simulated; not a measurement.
{"formula": "Zn2In2S5", "space_group": "R3m", "property": "phonon spectrum", "method": {"name": "harmonic phonons by finite displacements in r²SCAN+rVV10", "program": "Our DFT code for the forces and phonopy 4.13 for the interpolation, with our own scripts for the force constants and sums", "known_error": "In our tests of r²SCAN, 11 of 136 crystals with a measured structure had an imaginary mode, and in 7 crystals whose lowest mode was at 20i to 73i cm⁻¹, VASP's lay within 9 cm⁻¹ of it."}, "notes": ["The force constants are from frozen waves at 4 distinct wavevectors, on a superlattice that is at least 7 Å across. One further wave was calculated apart, and the interpolation doesn't use it.", "The LO–TO splitting is from Born charges and ε∞ found by perturbation theory in our DFT code with r²SCAN.", "The optical frequencies at Γ are without the shift of the longitudinal modes.", "The dispersion's lines are in the reciprocal axes of the conventional cell, and run from Γ up to the wave that doubles the primitive cell. A point with * is interpolated, which is least sure for the lowest branches, and can make a real mode imaginary. At ζ = 0 the longitudinal modes have their shift for that direction. On a superlattice under 10 Å across, a low mode with * can be off by half or more, as one was in our test of HfVGe. Here the interpolation may well make the lowest modes too soft.", "Wavevectors q are in the reciprocal axes of the conventional cell."], "caution": "Some of these results are doubtful; see the notes after them.", "structure": {"cell": {"a": 3.864, "c": 45.492}, "sites": [["Zn", "3a", 0, 0, 0], ["Zn", "3a", 0, 0, 0.1691], ["In", "3a", 0, 0, 0.407], ["In", "3a", 0, 0, 0.585], ["S", "3a", 0, 0, 0.0961], ["S", "3a", 0, 0, 0.2233], ["S", "3a", 0, 0, 0.3522], ["S", "3a", 0, 0, 0.4886], ["S", "3a", 0, 0, 0.951]], "relaxed_in": "r²SCAN+rVV10", "starting_structure": "a calculated one from the Materials Project"}, "values": {"has_imaginary_modes": null, "highest_frequency_cm-1": 409, "optical_frequencies_at_gamma_cm-1": [33, 33, 43, 43, 51, 51, 94, 117, 169, 169, 184, 194, 226, 226, 232, 232, 262, 293, 293, 306, 306, 308, 338, 401], "highest_longitudinal_frequency_at_gamma_cm-1": 409, "frequencies_at_zone_boundary_cm-1": {"q = (0, 0, 3/2)": [19, 19, 22, 22, 43, 47, 47, 50, 50, 68, 129, 169, 169, 183, 220, 226, 226, 232, 232, 264, 293, 293, 306, 306, 328, 345, 409], "q = (0, 1/2, 1)": [34, 61, 61, 69, 76, 83, 88, 103, 128, 138, 164, 181, 182, 220, 240, 247, 252, 275, 284, 290, 296, 309, 314, 322, 334, 353, 373], "q = (1/2, 0, 1/2)": [36, 60, 61, 69, 76, 83, 86, 108, 125, 138, 164, 182, 182, 220, 239, 247, 252, 274, 285, 290, 297, 309, 313, 322, 334, 353, 373]}, "dispersion_cm-1": {"(ζ, 0, 0)": {"ζ = 0": [0, 0, 0, 33, 33, 43, 43, 51, 52, 94, 117, 169, 176, 184, 194, 226, 230, 232, 253, 262, 293, 301, 306, 308, 334, 339, 401], "ζ = 3/4*": [28, 45, 53, 56, 64, 70, 85, 95, 119, 124, 132, 167, 176, 190, 220, 236, 242, 260, 269, 278, 294, 301, 314, 319, 329, 342, 385], "ζ = 3/2": [34, 61, 61, 69, 76, 83, 88, 103, 128, 138, 164, 181, 182, 220, 240, 247, 252, 275, 284, 290, 296, 309, 314, 322, 334, 353, 373]}, "(ζ, ζ, 0)": {"ζ = 0": [0, 0, 0, 33, 33, 43, 43, 51, 52, 94, 117, 169, 176, 184, 194, 226, 230, 232, 253, 262, 293, 301, 306, 308, 334, 339, 401], "ζ = 1/3": [23, 57, 80, 96, 99, 101, 110, 117, 131, 143, 152, 158, 214, 216, 229, 268, 269, 274, 276, 285, 295, 310, 316, 338, 340, 349, 370], "ζ = 1/2": [34, 61, 61, 69, 76, 83, 88, 103, 128, 138, 164, 181, 182, 220, 240, 247, 252, 275, 284, 290, 296, 309, 314, 322, 334, 353, 373]}, "(0, 0, ζ)": {"ζ = 0": [0, 0, 0, 33, 33, 43, 43, 51, 51, 94, 117, 169, 169, 185, 220, 226, 226, 232, 232, 264, 293, 293, 306, 306, 328, 345, 409], "ζ = 3/4*": [11, 11, 26, 29, 29, 45, 45, 51, 51, 82, 124, 169, 169, 184, 220, 226, 226, 232, 232, 264, 293, 293, 306, 306, 328, 345, 409], "ζ = 3/2": [19, 19, 22, 22, 43, 47, 47, 50, 50, 68, 129, 169, 169, 183, 220, 226, 226, 232, 232, 264, 293, 293, 306, 306, 328, 345, 409]}}, "density_of_states": {"bin_width_cm-1": 25, "percent_of_modes": [2, 4, 10, 9, 6, 7, 5, 5, 4, 7, 9, 10, 9, 8, 2, 2, 0], "percent_imaginary": 0.7}, "mean_frequency_cm-1": null, "zero_point_energy_meV_per_atom": null, "vibrational_entropy_J_per_K_mol_atoms": null, "isochoric_heat_capacity_J_per_K_mol_atoms": null}, "ground_state": {"method": "r²SCAN+rVV10", "program": "our DFT code", "energy_above_hull_meV_per_atom": 86, "magnetic_order": "none"}, "notes_on_the_results": {"notes": ["It isn't settled whether any mode is imaginary. Although no mode is imaginary at the wavevectors that were calculated, the interpolation makes 0.7% of the modes between them imaginary, down to 24i cm⁻¹. Calculated directly at q = (1/3, 1/3, 0), where it gave 24i, the lowest mode is 23 cm⁻¹. At its other dips, calculated directly, the lowest mode is 24 cm⁻¹ at q = (1/8, 0, 1/8).", "The zone's boundary is listed only where a wave doubles the cell. The softest mode there has 47% of its kinetic energy on In, 32% on S and 22% on Zn, and moves the atoms mostly perpendicular to c.", "The sums over the modes don't count as values, since they need every mode to be real, which is in doubt. With every imaginary mode, which is 0.7% of all, taken as a real one of the same size, the sums over the zone give a mean frequency of 198 cm⁻¹, a zero-point energy of 36.8 meV per atom, and at 298 K an entropy of 32.6 and a heat capacity of 22.7 J/(K·mol of atoms). The lowest gap in the spectrum runs from 353 to 369 cm⁻¹.", "The remaining notes are on the crystal's structure and ground state.", "In r²SCAN+rVV10, a gap as narrow as this crystal's is often half the real one, or less."]}, "run_times": {"this_property": ["Our DFT code, r²SCAN+rVV10 single point, 2 runs (9 atoms): 18 s (392 k-points) and 31 s (324 k-points) on 4 vCPUs (AMD EPYC).", "Our DFT code, r²SCAN+rVV10 single point, 110 runs: from 12 s (9 atoms, 392 k-points) to 2.9 min (72 atoms, 45 k-points) on 16 vCPUs, summing to 92 min.", "Our DFT code, r²SCAN DFPT permittivity and Born charges with their ground state (9 atoms, 200 k-points, further k-points of its own for the field's response): 50 s on 16 vCPUs (Intel Xeon).", "phonopy, phonon spectrum and thermal properties from given force constants (9 atoms): 2 s on 4 vCPUs (Intel Xeon).", "phonopy, phonon density of states from given force constants (9 atoms): 2 s on 4 vCPUs (Intel Xeon).", "phonopy, phonon dispersion from given force constants (9 atoms): 1 s on 4 vCPUs (Intel Xeon).", "Together these used 25 vCPU-hours."]}}